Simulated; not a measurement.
{"formula": "Na2CuVF7", "space_group": "Pnma", "property": "Bader charges", "method": {"name": "r²SCAN+U (U = 1 eV on V), with Bader's analysis of the density", "program": "our DFT code", "known_error": "In our tests on over 100 crystals, our DFT code's and VASP's mean charges of an element differed by 0.01 e in the median, and by about 0.3 e at most, in perchlorates, where our DFT code's match a calculation with all the electrons."}, "notes": ["Sites are numbered by element in the order of the structure's list, and are given only where an element's atoms differ by 0.05 e or more.", "A Bader charge is not an oxidation state: in a salt it's usually smaller, and in an alloy it also counts how the atoms share the space.", "Our own script averages the atoms' charges, and gives any maximum of the density on a bond between two like atoms of a non-metal or metalloid to those atoms.", "The remaining notes are on the crystal's structure and ground state.", "r²SCAN+U can choose the wrong magnetic order, or give one to a crystal that really has none."], "caution": "The crystal's structure or ground state is in some doubt; see the notes after the results.", "values": {"mean_charges_e": {"Na": 0.92, "Cu": 1.41, "V": 2.14, "F": -0.77}, "charges_of_unlike_sites_e": {"F1": -0.74, "F2": -0.79, "F3": -0.8, "F4": -0.78, "F5": -0.75}, "mean_basin_volumes_Å3": {"Na": 8.8, "Cu": 8.8, "V": 7.9, "F": 14.7}}, "structure": {"cell": {"a": 10.296, "b": 7.065, "c": 7.562}, "sites": [["Na", "4a", 0, 0, 0], ["Na", "4c", 0.2684, 0.25, 0.2728], ["Cu", "4b", 0, 0, 0.5], ["V", "4c", 0.2435, 0.25, 0.7871], ["F", "4c", -0.0177, 0.25, 0.4065], ["F", "4c", 0.1618, 0.25, 0.019], ["F", "4c", 0.3364, 0.25, 0.5614], ["F", "8d", 0.1202, 0.0534, 0.7353], ["F", "8d", 0.1466, 0.5325, 0.3474]], "relaxed_in": "r²SCAN+U (U = 1 eV on V)", "starting_structure": "a calculated one from the Materials Project"}, "ground_state": {"method": "r²SCAN+U", "program": "our DFT code", "energy_above_hull_meV_per_atom": 11, "magnetic_order": "ferrimagnetic", "kind_of_order_is_decided_in_this_method": false}, "notes_on_the_results": {"notes": ["The remaining notes are on the crystal's structure and ground state.", "The magnetic order is undecided, since the lowest states are too close to rank with confidence.", "The gap depends on the order: in r²SCAN+U and on the same k-points, another state, with opposed spins and no net moment, has a gap that is 0.20 eV wider.", "The crystal has moments on Cu, which has no U, and in our tests on such compounds the gap in r²SCAN+U was typically a third of HSE06's."]}, "run_times": {"this_property": ["Our DFT code, r²SCAN+U single point with Bader charges (44 atoms, 72 k-points, spin-polarised): 1.8 min on 16 vCPUs (AMD EPYC)."]}}